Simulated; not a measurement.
{"material": "amorphous Sr₀.₇Tb₀.₃O₁.₁₅ on 4H-SiC", "family": "amorphous insulators on GaN and silicon carbide", "design": {"channel": "4H-SiC", "host": "Sr", "guest": "Tb", "share": 0.3, "nitrogen": 0}, "what": "one periodic stack of amorphous Sr₀.₇Tb₀.₃O₁.₁₅ and 4H-SiC(0001), with two interfaces", "formula": "Sr28Tb12C120H24O58Si120", "method": "Quenched from the melt with the learned potential PET-MAD, and partly relaxed in r²SCAN (our DFT code) with the channel's inner planes held. The barriers use this stack's line-up, HSE06 edges for the channel, and dielectric-dependent PBE0 edges for the vibrating glass. The channel is two mirrored halves, whose backs are capped with hydrogen and face each other across a gap.", "check_against_measurements": {"summary": "Barriers for holes were compared with 18 photoemission values from three groups, mostly of simple oxides on GaN. A change of insulator within one group's values was 0.63 eV off, against 1.03 eV for predicting no change, but among the metal oxides alone it was hardly better than predicting no change. Barriers for electrons failed the same check (1.6 eV off, no better than no change), and oxynitrides, the interface's own dipole and the other properties are unchecked.", "properties": {"barrier for holes": {"bar": "missed, with an error in a change of 0.63 eV, where 0.5 was allowed and predicting no change gives 1.03", "least_change_taken_as_resolved": "0.65 eV"}}, "failed": {"barrier for electrons": "an error in a change of 1.63 eV, against a bar of 0.50 and 1.60 for predicting no change"}}, "known_limit": "Against 12 measured cases on GaN and SiC, ten of this method's conduction edges were within about 0.8 eV, as often high as low. MgO's was about 3 eV too low, and that of an oxide of Al and Ti 1.5 eV too high. So a change in the barrier for electrons between insulators was no better than predicting none. Where our DFT code holds a lanthanide's 4f shell in the core, it uses pslibrary's PAW files with an added f projector. That projector was set by agreement with VASP, so a repeat in VASP isn't wholly independent.", "caveats": ["The learned potential treated Tb as Y. DFT has Tb with its 4f shell in the core, so the edges leave out any 4f levels.", "By our own rule, a cell is partly crystallised if its cations' strongest Bragg peak is over half a perfect crystal's. Glassy ones have 0.15 to 0.4 of it, and some lie between.", "The hybrid's gaps of these glasses can miss those of real films by about 2 eV either way. Silica's is 9.9 eV against a measured 8.9 (Afanas'ev and Stesmans, 2000), and MgO's barriers on GaN are 2.3 eV for holes and 0.1 for electrons, against a measured 1.2 and 2.8 (Supardan and colleagues, 2019)."], "quench_ps": 13.8, "partly_crystallised": false, "strongest_bragg_peak_of_the_cations": 0.342, "barriers_ev": {"electrons": 0.155, "holes": 1.363}, "r2scan_gap_at_one_k_point_ev": 0.726, "largest_force_left_ev_angstrom": 0.04, "structure_from_learned_potential": {"lattice_angstrom": [[9.228, 5.328, 0.0], [-9.228, 5.328, 0.0], [0.0, 0.0, 48.106]], "sites_fractional": [["Si", 0.0086, 0.5061, 0.5726], ["Si", 0.1695, 0.8368, 0.5704], ["Si", 0.9979, 0.9967, 0.5698], ["Si", 0.1714, 0.3349, 0.5702], ["Si", 0.3375, 0.6671, 0.5707], ["Si", 0.3342, 0.1685, 0.5607], ["Si", 0.5059, 0.5072, 0.5723], ["Si", 0.668, 0.8408, 0.5701], ["Si", 0.5024, 0.0006, 0.5702], ["Si", 0.6676, 0.3294, 0.5712], ["Si", 0.8348, 0.6671, 0.5714], ["Si", 0.8418, 0.1719, 0.5703], ["C", 0.1715, 0.6711, 0.5573], ["C", 0.3365, 0.0019, 0.5561], ["C", 0.1651, 0.1654, 0.556], ["C", 0.3378, 0.5004, 0.5572], ["C", 0.5005, 0.835, 0.5564], ["C", 0.5032, 0.3375, 0.5575], ["C", 0.6696, 0.6711, 0.5576], ["C", 0.8363, 0.0032, 0.5563], ["C", 0.6702, 0.1664, 0.5571], ["C", 0.8349, 0.4993, 0.5584], ["C", 0.0013, 0.8326, 0.5569], ["C", 0.0065, 0.3384, 0.5572], ["Si", 0.1669, 0.6668, 0.5181], ["Si", 0.3337, 0.999, 0.5164], ["Si", 0.1652, 0.1663, 0.5164], ["Si", 0.3343, 0.5007, 0.5179], ["Si", 0.5001, 0.8335, 0.5176], ["Si", 0.5016, 0.3355, 0.517], ["Si", 0.667, 0.6676, 0.5181], ["Si", 0.8333, 0.0002, 0.5175], ["Si", 0.6679, 0.1666, 0.5178], ["Si", 0.8341, 0.4998, 0.5185], ["Si", 0.9993, 0.8322, 0.5177], ["Si", 0.0011, 0.335, 0.5179], ["C", 0.1667, 0.5, 0.5043], ["C", 0.3333, 0.8333, 0.5043], ["C", 0.1667, 1.0, 0.5043], ["C", 0.3333, 0.3333, 0.5043], ["C", 0.5, 0.6667, 0.5043], ["C", 0.5, 0.1667, 0.5043], ["C", 0.6667, 0.5, 0.5043], ["C", 0.8333, 0.8333, 0.5043], ["C", 0.6667, 1.0, 0.5043], ["C", 0.8333, 0.3333, 0.5043], ["C", 0.0, 0.6667, 0.5043], ["C", 0.0, 0.1667, 0.5043], ["Si", 0.1667, 0.5, 0.465], ["Si", 0.3333, 0.8333, 0.465], ["Si", 0.1667, 1.0, 0.465], ["Si", 0.3333, 0.3333, 0.465], ["Si", 0.5, 0.6667, 0.465], ["Si", 0.5, 0.1667, 0.465], ["Si", 0.6667, 0.5, 0.465], ["Si", 0.8333, 0.8333, 0.465], ["Si", 0.6667, 1.0, 0.465], ["Si", 0.8333, 0.3333, 0.465], ["Si", 0.0, 0.6667, 0.465], ["Si", 0.0, 0.1667, 0.465], ["C", 0.1667, 0.6667, 0.4519], ["C", 0.3333, 0.0, 0.4519], ["C", 0.1667, 0.1667, 0.4519], ["C", 0.3333, 0.5, 0.4519], ["C", 0.5, 0.8333, 0.4519], ["C", 0.5, 0.3333, 0.4519], ["C", 0.6667, 0.6667, 0.4519], ["C", 0.8333, 0.0, 0.4519], ["C", 0.6667, 0.1667, 0.4519], ["C", 0.8333, 0.5, 0.4519], ["C", 0.0, 0.8333, 0.4519], ["C", 0.0, 0.3333, 0.4519], ["Si", 0.1667, 0.6667, 0.4126], ["Si", 0.3333, 0.0, 0.4126], ["Si", 0.1667, 0.1667, 0.4126], ["Si", 0.3333, 0.5, 0.4126], ["Si", 0.5, 0.8333, 0.4126], ["Si", 0.5, 0.3333, 0.4126], ["Si", 0.6667, 0.6667, 0.4126], ["Si", 0.8333, 0.0, 0.4126], ["Si", 0.6667, 0.1667, 0.4126], ["Si", 0.8333, 0.5, 0.4126], ["Si", 0.0, 0.8333, 0.4126], ["Si", 0.0, 0.3333, 0.4126], ["C", 1.0, 0.5, 0.3997], ["C", 0.1667, 0.8333, 0.3997], ["C", 0.0, 0.0, 0.3997], ["C", 0.1667, 0.3333, 0.3997], ["C", 0.3333, 0.6667, 0.3997], ["C", 0.3333, 0.1667, 0.3997], ["C", 0.5, 0.5, 0.3997], ["C", 0.6667, 0.8333, 0.3997], ["C", 0.5, 1.0, 0.3997], ["C", 0.6667, 0.3333, 0.3997], ["C", 0.8333, 0.6667, 0.3997], ["C", 0.8333, 0.1667, 0.3997], ["Si", 1.0, 0.5, 0.3603], ["Si", 0.1667, 0.8333, 0.3603], ["Si", 0.0, 0.0, 0.3603], ["Si", 0.1667, 0.3333, 0.3603], ["Si", 0.3333, 0.6667, 0.3603], ["Si", 0.3333, 0.1667, 0.3603], ["Si", 0.5, 0.5, 0.3603], ["Si", 0.6667, 0.8333, 0.3603], ["Si", 0.5, 1.0, 0.3603], ["Si", 0.6667, 0.3333, 0.3603], ["Si", 0.8333, 0.6667, 0.3603], ["Si", 0.8333, 0.1667, 0.3603], ["C", 0.1667, 0.6667, 0.3472], ["C", 0.3333, 0.0, 0.3472], ["C", 0.1667, 0.1667, 0.3472], ["C", 0.3333, 0.5, 0.3472], ["C", 0.5, 0.8333, 0.3472], ["C", 0.5, 0.3333, 0.3472], ["C", 0.6667, 0.6667, 0.3472], ["C", 0.8333, 0.0, 0.3472], ["C", 0.6667, 0.1667, 0.3472], ["C", 0.8333, 0.5, 0.3472], ["C", 0.0, 0.8333, 0.3472], ["C", 0.0, 0.3333, 0.3472], ["H", 0.1667, 0.6667, 0.325], ["H", 0.3333, 0.0, 0.325], ["H", 0.1667, 0.1667, 0.325], ["H", 0.3333, 0.5, 0.325], ["H", 0.5, 0.8333, 0.325], ["H", 0.5, 0.3333, 0.325], ["H", 0.6667, 0.6667, 0.325], ["H", 0.8333, 0.0, 0.325], ["H", 0.6667, 0.1667, 0.325], ["H", 0.8333, 0.5, 0.325], ["H", 0.0, 0.8333, 0.325], ["H", 0.0, 0.3333, 0.325], ["Si", 0.9978, 0.5026, 0.9968], ["Si", 0.1699, 0.8405, 0.9998], ["Si", 0.0015, 0.0017, 0.0101], ["Si", 0.165, 0.3348, 0.9975], ["Si", 0.3353, 0.6651, 0.9968], ["Si", 0.3329, 0.1687, 0.001], ["Si", 0.5035, 0.5003, 0.9983], ["Si", 0.6641, 0.8319, 0.0077], ["Si", 0.4984, 0.0065, 0.9987], ["Si", 0.6666, 0.3351, 0.9989], ["Si", 0.8367, 0.6775, 0.0001], ["Si", 0.8306, 0.168, 0.9989], ["C", 0.1686, 0.6687, 0.0111], ["C", 0.3342, 0.003, 0.014], ["C", 0.1658, 0.1707, 0.014], ["C", 0.3348, 0.4999, 0.0115], ["C", 0.4989, 0.8361, 0.0119], ["C", 0.501, 0.3354, 0.0132], ["C", 0.6662, 0.6671, 0.014], ["C", 0.8321, 0.0004, 0.0137], ["C", 0.6665, 0.1686, 0.0129], ["C", 0.8336, 0.5057, 0.0118], ["C", 0.0026, 0.8358, 0.015], ["C", 0.9987, 0.3353, 0.0117], ["Si", 0.167, 0.6661, 0.051], ["Si", 0.3342, 0.0007, 0.0525], ["Si", 0.1677, 0.1687, 0.0534], ["Si", 0.3329, 0.4997, 0.0512], ["Si", 0.4984, 0.8334, 0.0525], ["Si", 0.5005, 0.3337, 0.0521], ["Si", 0.6659, 0.6652, 0.0533], ["Si", 0.8328, 0.0008, 0.0541], ["Si", 0.6666, 0.168, 0.0519], ["Si", 0.8336, 0.5004, 0.0514], ["Si", 0.0009, 0.8325, 0.0538], ["Si", 0.9999, 0.335, 0.0512], ["C", 0.1667, 0.5, 0.0653], ["C", 0.3333, 0.8333, 0.0653], ["C", 0.1667, 1.0, 0.0653], ["C", 0.3333, 0.3333, 0.0653], ["C", 0.5, 0.6667, 0.0653], ["C", 0.5, 0.1667, 0.0653], ["C", 0.6667, 0.5, 0.0653], ["C", 0.8333, 0.8333, 0.0653], ["C", 0.6667, 1.0, 0.0653], ["C", 0.8333, 0.3333, 0.0653], ["C", 0.0, 0.6667, 0.0653], ["C", 0.0, 0.1667, 0.0653], ["Si", 0.1667, 0.5, 0.1047], ["Si", 0.3333, 0.8333, 0.1047], ["Si", 0.1667, 1.0, 0.1047], ["Si", 0.3333, 0.3333, 0.1047], ["Si", 0.5, 0.6667, 0.1047], ["Si", 0.5, 0.1667, 0.1047], ["Si", 0.6667, 0.5, 0.1047], ["Si", 0.8333, 0.8333, 0.1047], ["Si", 0.6667, 1.0, 0.1047], ["Si", 0.8333, 0.3333, 0.1047], ["Si", 0.0, 0.6667, 0.1047], ["Si", 0.0, 0.1667, 0.1047], ["C", 0.1667, 0.6667, 0.1178], ["C", 0.3333, 0.0, 0.1178], ["C", 0.1667, 0.1667, 0.1178], ["C", 0.3333, 0.5, 0.1178], ["C", 0.5, 0.8333, 0.1178], ["C", 0.5, 0.3333, 0.1178], ["C", 0.6667, 0.6667, 0.1178], ["C", 0.8333, 0.0, 0.1178], ["C", 0.6667, 0.1667, 0.1178], ["C", 0.8333, 0.5, 0.1178], ["C", 0.0, 0.8333, 0.1178], ["C", 0.0, 0.3333, 0.1178], ["Si", 0.1667, 0.6667, 0.157], ["Si", 0.3333, 0.0, 0.157], ["Si", 0.1667, 0.1667, 0.157], ["Si", 0.3333, 0.5, 0.157], ["Si", 0.5, 0.8333, 0.157], ["Si", 0.5, 0.3333, 0.157], ["Si", 0.6667, 0.6667, 0.157], ["Si", 0.8333, 0.0, 0.157], ["Si", 0.6667, 0.1667, 0.157], ["Si", 0.8333, 0.5, 0.157], ["Si", 0.0, 0.8333, 0.157], ["Si", 0.0, 0.3333, 0.157], ["C", 1.0, 0.5, 0.17], ["C", 0.1667, 0.8333, 0.17], ["C", 0.0, 0.0, 0.17], ["C", 0.1667, 0.3333, 0.17], ["C", 0.3333, 0.6667, 0.17], ["C", 0.3333, 0.1667, 0.17], ["C", 0.5, 0.5, 0.17], ["C", 0.6667, 0.8333, 0.17], ["C", 0.5, 1.0, 0.17], ["C", 0.6667, 0.3333, 0.17], ["C", 0.8333, 0.6667, 0.17], ["C", 0.8333, 0.1667, 0.17], ["Si", 1.0, 0.5, 0.2094], ["Si", 0.1667, 0.8333, 0.2094], ["Si", 0.0, 0.0, 0.2094], ["Si", 0.1667, 0.3333, 0.2094], ["Si", 0.3333, 0.6667, 0.2094], ["Si", 0.3333, 0.1667, 0.2094], ["Si", 0.5, 0.5, 0.2094], ["Si", 0.6667, 0.8333, 0.2094], ["Si", 0.5, 1.0, 0.2094], ["Si", 0.6667, 0.3333, 0.2094], ["Si", 0.8333, 0.6667, 0.2094], ["Si", 0.8333, 0.1667, 0.2094], ["C", 0.1667, 0.6667, 0.2225], ["C", 0.3333, 0.0, 0.2225], ["C", 0.1667, 0.1667, 0.2225], ["C", 0.3333, 0.5, 0.2225], ["C", 0.5, 0.8333, 0.2225], ["C", 0.5, 0.3333, 0.2225], ["C", 0.6667, 0.6667, 0.2225], ["C", 0.8333, 0.0, 0.2225], ["C", 0.6667, 0.1667, 0.2225], ["C", 0.8333, 0.5, 0.2225], ["C", 0.0, 0.8333, 0.2225], ["C", 0.0, 0.3333, 0.2225], ["H", 0.1667, 0.6667, 0.2447], ["H", 0.3333, 0.0, 0.2447], ["H", 0.1667, 0.1667, 0.2447], ["H", 0.3333, 0.5, 0.2447], ["H", 0.5, 0.8333, 0.2447], ["H", 0.5, 0.3333, 0.2447], ["H", 0.6667, 0.6667, 0.2447], ["H", 0.8333, 0.0, 0.2447], ["H", 0.6667, 0.1667, 0.2447], ["H", 0.8333, 0.5, 0.2447], ["H", 0.0, 0.8333, 0.2447], ["H", 0.0, 0.3333, 0.2447], ["Sr", 0.0779, 0.0115, 0.9443], ["O", 0.8461, 0.9708, 0.7784], ["O", 0.4365, 0.9114, 0.7772], ["O", 0.5579, 0.0984, 0.9048], ["Sr", 0.3275, 0.4854, 0.6374], ["O", 0.5082, 0.341, 0.7854], ["Sr", 0.6397, 0.9667, 0.9327], ["O", 0.7828, 0.2234, 0.7869], ["O", 0.6616, 0.3324, 0.9652], ["Sr", 0.0277, 0.9606, 0.7483], ["O", 0.1619, 0.3209, 0.9644], ["Tb", 0.6953, 0.7252, 0.6333], ["O", 0.6522, 0.025, 0.7235], ["O", 0.246, 0.6992, 0.6984], ["O", 0.5613, 0.376, 0.9107], ["O", 0.3912, 0.4263, 0.7177], ["Tb", 0.6689, 0.0088, 0.7676], ["Sr", 0.6155, 0.5279, 0.6943], ["O", 0.3051, 0.1106, 0.7259], ["Sr", 0.0246, 0.8519, 0.6371], ["O", 0.0337, 0.9422, 0.8674], ["O", 0.3775, 0.2228, 0.8523], ["O", 0.4748, 0.3075, 0.6692], ["O", 0.1298, 0.3149, 0.6718], ["Sr", 0.9741, 0.6189, 0.7046], ["Tb", 0.1775, 0.1793, 0.8768], ["O", 0.058, 0.7474, 0.7472], ["O", 0.531, 0.657, 0.6639], ["Sr", 0.3612, 0.4062, 0.8185], ["Tb", 0.4607, 0.1719, 0.9361], ["Tb", 0.2635, 0.221, 0.6899], ["O", 0.5301, 0.0378, 0.8467], ["O", 0.5358, 0.5159, 0.9654], ["O", 0.8458, 0.6846, 0.9053], ["O", 0.4877, 0.9874, 0.6624], ["O", 0.7865, 0.2424, 0.6634], ["Sr", 0.9545, 0.651, 0.8644], ["Sr", 0.7486, 0.4201, 0.7696], ["O", 0.8553, 0.1777, 0.6041], ["Sr", 0.8054, 0.1642, 0.8369], ["O", 0.3456, 0.6607, 0.604], ["Sr", 0.4085, 0.1707, 0.6272], ["Sr", 0.9932, 0.9511, 0.8188], ["O", 0.5183, 0.5128, 0.6062], ["O", 0.1878, 0.3678, 0.8986], ["Tb", 0.5888, 0.2575, 0.8733], ["Sr", 0.5944, 0.1984, 0.6958], ["O", 0.1861, 0.1212, 0.7863], ["Sr", 0.5117, 0.8233, 0.6918], ["Sr", 0.204, 0.4714, 0.7194], ["O", 0.4901, 0.9994, 0.604], ["Sr", 0.3039, 0.8903, 0.7334], ["O", 0.6654, 0.8588, 0.6038], ["Sr", 0.887, 0.144, 0.6961], ["Sr", 0.0273, 0.2397, 0.7812], ["Sr", 0.2726, 0.9347, 0.8708], ["Tb", 0.82, 0.8622, 0.888], ["Sr", 0.8269, 0.4541, 0.6353], ["O", 0.8415, 0.6617, 0.6662], ["Tb", 0.0221, 0.1631, 0.6339], ["O", 0.1574, 0.8578, 0.9672], ["O", 0.4892, 0.0079, 0.9655], ["O", 0.82, 0.1371, 0.9664], ["O", 0.1505, 0.8147, 0.8259], ["O", 0.2585, 0.0852, 0.9102], ["O", 0.1719, 0.0879, 0.653], ["O", 0.8435, 0.7159, 0.9677], ["Sr", 0.397, 0.5189, 0.9263], ["O", 0.8112, 0.9724, 0.6552], ["O", 0.8227, 0.3785, 0.8612], ["Tb", 0.3356, 0.2927, 0.7553], ["O", 0.0816, 0.2031, 0.731], ["O", 0.6452, 0.308, 0.6045], ["O", 0.186, 0.862, 0.6038], ["O", 0.744, 0.9048, 0.8475], ["Tb", 0.6764, 0.0566, 0.6336], ["Sr", 0.2503, 0.693, 0.7967], ["O", 0.0803, 0.2449, 0.838], ["O", 0.1766, 0.3156, 0.6035], ["O", 0.3515, 0.6699, 0.9634], ["O", 0.3147, 0.1672, 0.9683], ["O", 0.9983, 0.9986, 0.6033], ["O", 0.7475, 0.4284, 0.7218], ["O", 0.0221, 0.5178, 0.6059], ["O", 0.1667, 0.6885, 0.8879], ["Sr", 0.9832, 0.2949, 0.9316], ["O", 0.9037, 0.0458, 0.9146], ["Tb", 0.5217, 0.8248, 0.8574], ["Sr", 0.3057, 0.7945, 0.635], ["Sr", 0.138, 0.4819, 0.8622], ["O", 0.2572, 0.4534, 0.7744], ["O", 0.3618, 0.6305, 0.836], ["Tb", 0.7305, 0.5339, 0.9385], ["Sr", 0.3886, 0.0822, 0.8067], ["Sr", 0.1792, 0.7046, 0.9366], ["O", 0.8347, 0.6711, 0.6054], ["O", 0.9917, 0.5015, 0.963], ["O", 0.5707, 0.7696, 0.8987]]}, "structure_after_r2scan": {"lattice_angstrom": [[9.228, 5.328, 0.0], [-9.228, 5.328, 0.0], [0.0, 0.0, 48.106]], "sites_fractional": [["Si", 0.0079, 0.5038, 0.572], ["Si", 0.1666, 0.8355, 0.5704], ["Si", 0.996, 0.9944, 0.5694], ["Si", 0.1689, 0.3323, 0.5701], ["Si", 0.3355, 0.6668, 0.5709], ["Si", 0.332, 0.1664, 0.5599], ["Si", 0.5003, 0.5022, 0.5713], ["Si", 0.6661, 0.8368, 0.5694], ["Si", 0.5019, 0.0003, 0.5704], ["Si", 0.668, 0.3302, 0.5707], ["Si", 0.8346, 0.6638, 0.5706], ["Si", 0.8385, 0.169, 0.5703], ["C", 0.1703, 0.6703, 0.5573], ["C", 0.3353, 0.0004, 0.5562], ["C", 0.1637, 0.164, 0.5558], ["C", 0.3343, 0.4993, 0.5572], ["C", 0.4992, 0.8339, 0.5566], ["C", 0.5012, 0.3351, 0.557], ["C", 0.6675, 0.6673, 0.5576], ["C", 0.8339, 0.001, 0.5563], ["C", 0.6688, 0.1657, 0.5571], ["C", 0.8351, 0.4978, 0.5577], ["C", 0.9994, 0.8309, 0.5565], ["C", 0.0041, 0.3353, 0.5573], ["Si", 0.1667, 0.6668, 0.5181], ["Si", 0.3337, 0.9987, 0.5164], ["Si", 0.1648, 0.1661, 0.5163], ["Si", 0.3334, 0.5006, 0.518], ["Si", 0.4999, 0.8335, 0.5177], ["Si", 0.5012, 0.3348, 0.5167], ["Si", 0.6666, 0.667, 0.518], ["Si", 0.8329, 0.9998, 0.5175], ["Si", 0.6679, 0.1663, 0.5179], ["Si", 0.8344, 0.4994, 0.5183], ["Si", 0.999, 0.8317, 0.5176], ["Si", 0.0008, 0.3344, 0.518], ["C", 0.1667, 0.5, 0.5043], ["C", 0.3333, 0.8333, 0.5043], ["C", 0.1667, 1.0, 0.5043], ["C", 0.3333, 0.3333, 0.5043], ["C", 0.5, 0.6667, 0.5043], ["C", 0.5, 0.1667, 0.5043], ["C", 0.6667, 0.5, 0.5043], ["C", 0.8333, 0.8333, 0.5043], ["C", 0.6667, 1.0, 0.5043], ["C", 0.8333, 0.3333, 0.5043], ["C", 0.0, 0.6667, 0.5043], ["C", 0.0, 0.1667, 0.5043], ["Si", 0.1667, 0.5, 0.465], ["Si", 0.3333, 0.8333, 0.465], ["Si", 0.1667, 1.0, 0.465], ["Si", 0.3333, 0.3333, 0.465], ["Si", 0.5, 0.6667, 0.465], ["Si", 0.5, 0.1667, 0.465], ["Si", 0.6667, 0.5, 0.465], ["Si", 0.8333, 0.8333, 0.465], ["Si", 0.6667, 1.0, 0.465], ["Si", 0.8333, 0.3333, 0.465], ["Si", 0.0, 0.6667, 0.465], ["Si", 0.0, 0.1667, 0.465], ["C", 0.1667, 0.6667, 0.4519], ["C", 0.3333, 0.0, 0.4519], ["C", 0.1667, 0.1667, 0.4519], ["C", 0.3333, 0.5, 0.4519], ["C", 0.5, 0.8333, 0.4519], ["C", 0.5, 0.3333, 0.4519], ["C", 0.6667, 0.6667, 0.4519], ["C", 0.8333, 0.0, 0.4519], ["C", 0.6667, 0.1667, 0.4519], ["C", 0.8333, 0.5, 0.4519], ["C", 0.0, 0.8333, 0.4519], ["C", 0.0, 0.3333, 0.4519], ["Si", 0.1667, 0.6667, 0.4126], ["Si", 0.3333, 0.0, 0.4126], ["Si", 0.1667, 0.1667, 0.4126], ["Si", 0.3333, 0.5, 0.4126], ["Si", 0.5, 0.8333, 0.4126], ["Si", 0.5, 0.3333, 0.4126], ["Si", 0.6667, 0.6667, 0.4126], ["Si", 0.8333, 0.0, 0.4126], ["Si", 0.6667, 0.1667, 0.4126], ["Si", 0.8333, 0.5, 0.4126], ["Si", 0.0, 0.8333, 0.4126], ["Si", 0.0, 0.3333, 0.4126], ["C", 1.0, 0.5, 0.3997], ["C", 0.1667, 0.8333, 0.3997], ["C", 0.0, 0.0, 0.3997], ["C", 0.1667, 0.3333, 0.3997], ["C", 0.3333, 0.6667, 0.3997], ["C", 0.3333, 0.1667, 0.3997], ["C", 0.5, 0.5, 0.3997], ["C", 0.6667, 0.8333, 0.3997], ["C", 0.5, 1.0, 0.3997], ["C", 0.6667, 0.3333, 0.3997], ["C", 0.8333, 0.6667, 0.3997], ["C", 0.8333, 0.1667, 0.3997], ["Si", 1.0, 0.5, 0.3603], ["Si", 0.1667, 0.8333, 0.3603], ["Si", 0.0, 0.0, 0.3603], ["Si", 0.1667, 0.3333, 0.3603], ["Si", 0.3333, 0.6667, 0.3603], ["Si", 0.3333, 0.1667, 0.3603], ["Si", 0.5, 0.5, 0.3603], ["Si", 0.6667, 0.8333, 0.3603], ["Si", 0.5, 1.0, 0.3603], ["Si", 0.6667, 0.3333, 0.3603], ["Si", 0.8333, 0.6667, 0.3603], ["Si", 0.8333, 0.1667, 0.3603], ["C", 0.1667, 0.6667, 0.3472], ["C", 0.3333, 0.0, 0.3472], ["C", 0.1667, 0.1667, 0.3472], ["C", 0.3333, 0.5, 0.3472], ["C", 0.5, 0.8333, 0.3472], ["C", 0.5, 0.3333, 0.3472], ["C", 0.6667, 0.6667, 0.3472], ["C", 0.8333, 0.0, 0.3472], ["C", 0.6667, 0.1667, 0.3472], ["C", 0.8333, 0.5, 0.3472], ["C", 0.0, 0.8333, 0.3472], ["C", 0.0, 0.3333, 0.3472], ["H", 0.1667, 0.6667, 0.325], ["H", 0.3333, 0.0, 0.325], ["H", 0.1667, 0.1667, 0.325], ["H", 0.3333, 0.5, 0.325], ["H", 0.5, 0.8333, 0.325], ["H", 0.5, 0.3333, 0.325], ["H", 0.6667, 0.6667, 0.325], ["H", 0.8333, 0.0, 0.325], ["H", 0.6667, 0.1667, 0.325], ["H", 0.8333, 0.5, 0.325], ["H", 0.0, 0.8333, 0.325], ["H", 0.0, 0.3333, 0.325], ["Si", 0.9949, 0.4985, 0.9965], ["Si", 0.1692, 0.8382, 0.9994], ["Si", 0.0001, 0.9996, 0.0099], ["Si", 0.1629, 0.3333, 0.9971], ["Si", 0.3341, 0.6635, 0.9966], ["Si", 0.3309, 0.1667, 0.0003], ["Si", 0.5017, 0.4981, 0.9983], ["Si", 0.6635, 0.8299, 0.008], ["Si", 0.4972, 0.0032, 0.9989], ["Si", 0.6638, 0.3305, 0.9987], ["Si", 0.8354, 0.6745, 0.9995], ["Si", 0.8283, 0.1633, 0.9988], ["C", 0.1667, 0.6662, 0.0107], ["C", 0.333, 0.0014, 0.0137], ["C", 0.1644, 0.1692, 0.0136], ["C", 0.3333, 0.4982, 0.0112], ["C", 0.4978, 0.8335, 0.012], ["C", 0.499, 0.3329, 0.0129], ["C", 0.6653, 0.6651, 0.0137], ["C", 0.8313, 0.9985, 0.0143], ["C", 0.6655, 0.1659, 0.0128], ["C", 0.8314, 0.5025, 0.0114], ["C", 0.0012, 0.8336, 0.0145], ["C", 0.9966, 0.3323, 0.0114], ["Si", 0.1667, 0.6657, 0.0508], ["Si", 0.3342, 0.0007, 0.0521], ["Si", 0.1674, 0.1682, 0.0532], ["Si", 0.3324, 0.4992, 0.051], ["Si", 0.4983, 0.8328, 0.0525], ["Si", 0.5, 0.333, 0.0518], ["Si", 0.6656, 0.6648, 0.0531], ["Si", 0.8328, 0.0005, 0.0543], ["Si", 0.6665, 0.1677, 0.0517], ["Si", 0.8331, 0.5, 0.0511], ["Si", 0.0008, 0.8323, 0.0536], ["Si", 0.9993, 0.3344, 0.051], ["C", 0.1667, 0.5, 0.0653], ["C", 0.3333, 0.8333, 0.0653], ["C", 0.1667, 1.0, 0.0653], ["C", 0.3333, 0.3333, 0.0653], ["C", 0.5, 0.6667, 0.0653], ["C", 0.5, 0.1667, 0.0653], ["C", 0.6667, 0.5, 0.0653], ["C", 0.8333, 0.8333, 0.0653], ["C", 0.6667, 1.0, 0.0653], ["C", 0.8333, 0.3333, 0.0653], ["C", 0.0, 0.6667, 0.0653], ["C", 0.0, 0.1667, 0.0653], ["Si", 0.1667, 0.5, 0.1047], ["Si", 0.3333, 0.8333, 0.1047], ["Si", 0.1667, 1.0, 0.1047], ["Si", 0.3333, 0.3333, 0.1047], ["Si", 0.5, 0.6667, 0.1047], ["Si", 0.5, 0.1667, 0.1047], ["Si", 0.6667, 0.5, 0.1047], ["Si", 0.8333, 0.8333, 0.1047], ["Si", 0.6667, 1.0, 0.1047], ["Si", 0.8333, 0.3333, 0.1047], ["Si", 0.0, 0.6667, 0.1047], ["Si", 0.0, 0.1667, 0.1047], ["C", 0.1667, 0.6667, 0.1178], ["C", 0.3333, 0.0, 0.1178], ["C", 0.1667, 0.1667, 0.1178], ["C", 0.3333, 0.5, 0.1178], ["C", 0.5, 0.8333, 0.1178], ["C", 0.5, 0.3333, 0.1178], ["C", 0.6667, 0.6667, 0.1178], ["C", 0.8333, 0.0, 0.1178], ["C", 0.6667, 0.1667, 0.1178], ["C", 0.8333, 0.5, 0.1178], ["C", 0.0, 0.8333, 0.1178], ["C", 0.0, 0.3333, 0.1178], ["Si", 0.1667, 0.6667, 0.157], ["Si", 0.3333, 0.0, 0.157], ["Si", 0.1667, 0.1667, 0.157], ["Si", 0.3333, 0.5, 0.157], ["Si", 0.5, 0.8333, 0.157], ["Si", 0.5, 0.3333, 0.157], ["Si", 0.6667, 0.6667, 0.157], ["Si", 0.8333, 0.0, 0.157], ["Si", 0.6667, 0.1667, 0.157], ["Si", 0.8333, 0.5, 0.157], ["Si", 0.0, 0.8333, 0.157], ["Si", 0.0, 0.3333, 0.157], ["C", 1.0, 0.5, 0.17], ["C", 0.1667, 0.8333, 0.17], ["C", 0.0, 0.0, 0.17], ["C", 0.1667, 0.3333, 0.17], ["C", 0.3333, 0.6667, 0.17], ["C", 0.3333, 0.1667, 0.17], ["C", 0.5, 0.5, 0.17], ["C", 0.6667, 0.8333, 0.17], ["C", 0.5, 1.0, 0.17], ["C", 0.6667, 0.3333, 0.17], ["C", 0.8333, 0.6667, 0.17], ["C", 0.8333, 0.1667, 0.17], ["Si", 1.0, 0.5, 0.2094], ["Si", 0.1667, 0.8333, 0.2094], ["Si", 0.0, 0.0, 0.2094], ["Si", 0.1667, 0.3333, 0.2094], ["Si", 0.3333, 0.6667, 0.2094], ["Si", 0.3333, 0.1667, 0.2094], ["Si", 0.5, 0.5, 0.2094], ["Si", 0.6667, 0.8333, 0.2094], ["Si", 0.5, 1.0, 0.2094], ["Si", 0.6667, 0.3333, 0.2094], ["Si", 0.8333, 0.6667, 0.2094], ["Si", 0.8333, 0.1667, 0.2094], ["C", 0.1667, 0.6667, 0.2225], ["C", 0.3333, 0.0, 0.2225], ["C", 0.1667, 0.1667, 0.2225], ["C", 0.3333, 0.5, 0.2225], ["C", 0.5, 0.8333, 0.2225], ["C", 0.5, 0.3333, 0.2225], ["C", 0.6667, 0.6667, 0.2225], ["C", 0.8333, 0.0, 0.2225], ["C", 0.6667, 0.1667, 0.2225], ["C", 0.8333, 0.5, 0.2225], ["C", 0.0, 0.8333, 0.2225], ["C", 0.0, 0.3333, 0.2225], ["H", 0.1667, 0.6667, 0.2447], ["H", 0.3333, 0.0, 0.2447], ["H", 0.1667, 0.1667, 0.2447], ["H", 0.3333, 0.5, 0.2447], ["H", 0.5, 0.8333, 0.2447], ["H", 0.5, 0.3333, 0.2447], ["H", 0.6667, 0.6667, 0.2447], ["H", 0.8333, 0.0, 0.2447], ["H", 0.6667, 0.1667, 0.2447], ["H", 0.8333, 0.5, 0.2447], ["H", 0.0, 0.8333, 0.2447], ["H", 0.0, 0.3333, 0.2447], ["Sr", 0.0712, 0.0001, 0.9442], ["O", 0.845, 0.9233, 0.7755], ["O", 0.429, 0.8779, 0.7774], ["O", 0.554, 0.0741, 0.9053], ["Sr", 0.3121, 0.4834, 0.6382], ["O", 0.5062, 0.3052, 0.7855], ["Sr", 0.6259, 0.938, 0.9339], ["O", 0.7793, 0.178, 0.7868], ["O", 0.6555, 0.3209, 0.9651], ["Sr", 0.0403, 0.9216, 0.7482], ["O", 0.1591, 0.322, 0.9638], ["Tb", 0.6808, 0.6947, 0.63], ["O", 0.6478, 0.9824, 0.7246], ["O", 0.2513, 0.6604, 0.6967], ["O", 0.553, 0.352, 0.9101], ["O", 0.4001, 0.3984, 0.717], ["Tb", 0.6627, 0.9619, 0.7687], ["Sr", 0.6252, 0.4932, 0.6933], ["O", 0.3102, 0.0753, 0.7244], ["Sr", 0.0094, 0.841, 0.6377], ["O", 0.0201, 0.9179, 0.8665], ["O", 0.3622, 0.1917, 0.8514], ["O", 0.4828, 0.271, 0.6692], ["O", 0.1327, 0.297, 0.6726], ["Sr", 0.9839, 0.5774, 0.7053], ["Tb", 0.1652, 0.1537, 0.876], ["O", 0.0811, 0.7079, 0.7488], ["O", 0.5324, 0.6146, 0.6637], ["Sr", 0.3485, 0.3772, 0.8176], ["Tb", 0.4533, 0.1512, 0.9362], ["Tb", 0.2669, 0.1938, 0.6895], ["O", 0.5112, 0.0056, 0.8467], ["O", 0.5333, 0.5128, 0.9651], ["O", 0.8312, 0.6614, 0.904], ["O", 0.4946, 0.9438, 0.6647], ["O", 0.7968, 0.2069, 0.6631], ["Sr", 0.9326, 0.6142, 0.8643], ["Sr", 0.7439, 0.3753, 0.7705], ["O", 0.8471, 0.1714, 0.6043], ["Sr", 0.7964, 0.1336, 0.8375], ["O", 0.3439, 0.6638, 0.6045], ["Sr", 0.4084, 0.1791, 0.624], ["Sr", 0.9819, 0.9106, 0.8179], ["O", 0.5039, 0.5004, 0.6054], ["O", 0.1729, 0.3409, 0.8981], ["Tb", 0.5725, 0.2255, 0.8732], ["Sr", 0.5971, 0.1609, 0.6959], ["O", 0.1824, 0.0814, 0.7855], ["Sr", 0.5152, 0.777, 0.6926], ["Sr", 0.2061, 0.4357, 0.7197], ["O", 0.4908, 0.0009, 0.6044], ["Sr", 0.3202, 0.8607, 0.7315], ["O", 0.6608, 0.8454, 0.6032], ["Sr", 0.8845, 0.0996, 0.6967], ["Sr", 0.0231, 0.1947, 0.7806], ["Sr", 0.25, 0.9027, 0.8698], ["Tb", 0.8062, 0.8394, 0.8874], ["Sr", 0.8349, 0.425, 0.6359], ["O", 0.8642, 0.6283, 0.6679], ["Tb", 0.0175, 0.1556, 0.6341], ["O", 0.1577, 0.854, 0.9666], ["O", 0.487, 0.9986, 0.9657], ["O", 0.8155, 0.1221, 0.9665], ["O", 0.1136, 0.7664, 0.8256], ["O", 0.2486, 0.0571, 0.9095], ["O", 0.1753, 0.0785, 0.6509], ["O", 0.8422, 0.7094, 0.9669], ["Sr", 0.3738, 0.4908, 0.9281], ["O", 0.8141, 0.9367, 0.654], ["O", 0.8043, 0.3462, 0.8595], ["Tb", 0.3368, 0.2578, 0.7544], ["O", 0.0889, 0.1608, 0.7289], ["O", 0.6479, 0.3171, 0.6039], ["O", 0.1804, 0.8617, 0.6036], ["O", 0.7266, 0.8735, 0.8458], ["Tb", 0.6708, 0.0223, 0.6337], ["Sr", 0.2216, 0.6664, 0.7944], ["O", 0.0731, 0.2205, 0.8364], ["O", 0.1737, 0.3108, 0.6036], ["O", 0.3503, 0.668, 0.963], ["O", 0.3104, 0.1659, 0.9675], ["O", 0.9951, 0.9952, 0.6027], ["O", 0.7529, 0.3891, 0.7224], ["O", 0.025, 0.5132, 0.6053], ["O", 0.1506, 0.6591, 0.8876], ["Sr", 0.9692, 0.278, 0.9311], ["O", 0.8934, 0.0268, 0.9138], ["Tb", 0.5038, 0.7935, 0.8569], ["Sr", 0.294, 0.7921, 0.6359], ["Sr", 0.1278, 0.4565, 0.8612], ["O", 0.2504, 0.406, 0.7721], ["O", 0.345, 0.6, 0.8342], ["Tb", 0.7186, 0.5191, 0.9385], ["Sr", 0.3882, 0.0575, 0.8065], ["Sr", 0.1706, 0.6937, 0.9364], ["O", 0.8349, 0.6613, 0.6045], ["O", 0.9853, 0.4928, 0.9626], ["O", 0.5583, 0.7446, 0.8983]]}, "definitions": "The barrier for holes is the channel's valence edge less the insulator's, and that for electrons is the insulator's conduction edge less the channel's. By our own rule, the glass's valence edge passes over one filled level for every 20 anions, which in oxides usually puts it 0.2 to 0.7 eV under the highest, and with nitrogen can put it further. Its conduction edge passes over up to as many empty levels that are spread over fewer than ten atoms.", "run_times": ["r²SCAN and HSE06 on the channel's crystal in our DFT code (8 atoms): 8 s on 16 vCPUs (Intel Xeon).", "melt, quench and vibrations of the glass with PET-MAD, 6 runs (99 atoms): 1,376 to 3,976 s each on 4 vCPUs (AMD EPYC).", "r²SCAN relaxation of the glass in our DFT code, 6 runs (99 atoms): 229 to 599 s each on 16 vCPUs (Intel Xeon).", "levels of the glass in our DFT code, once with HSE06 and twice with dielectric-dependent PBE0, 6 runs (99 atoms): 344 to 666 s each on 16 vCPUs (Intel Xeon).", "melt and quench of the insulator on the channel with PET-MAD, 10 runs (266 atoms): 1,150 to 1,817 s each on 16 vCPUs (AMD EPYC).", "r²SCAN relaxation of the stack in our DFT code, 10 runs (362 atoms): 271 to 878 s each on 16 vCPUs (Intel Xeon)."]}